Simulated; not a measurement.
{"formula": "Ba9Ge4O", "space_group": "I4/m", "property": "orbital make-up of the electronic states", "method": {"name": "r²SCAN, with Löwdin's projections of the states", "program": "our DFT code", "known_error": "In our tests on 61 crystals, our DFT code and VASP agreed within 0.05 eV on a centre and 1 point on a share nine times in ten, but another choice of orbitals often changes a share by 10 to 60% of itself, and typically moves a centre by 0.1 eV, or by 0.3 for an early metal's d and 0.7 for a metal's p."}, "notes": ["Our DFT code projects the states on free atoms' orbitals, made orthogonal by Löwdin's method, and our own script averages over energy, so counts and shares are approximate.", "A shell's centre is the mean energy of the middle 80% of its filled states, over all its element's atoms, and its marks are the means around their 10% and 90% points. Its count includes its share of the bonds, so a formally empty shell has one too.", "What a shell has below the lowest energy that is counted, as in the 2s bands of N, O and F, is left out, so its count can be short.", "Energies are from the valence-band top, and states are counted down to −12 eV, or −17 for Ba 5p and Ge 4s. A shell may have gaps between its marks, so its centre is a mean and needn't be a level. Weight in a distant band can pull a mark far out, and the centre too.", "The shares of the highest filled and the lowest empty state are means over any states that are degenerate with them. Those within 0.3 eV can differ, since a flatter band nearby can outweigh that state.", "The rest of the states lies in shells that aren't named, such as most elements' outer s, or in no orbital, as between the atoms. At the lowest empty state it is so large that the named shells are a poor description. Most metals' empty p shells aren't projected on, so their neighbours' counts and shares take in part of that weight.", "The empty d shell of Ba is projected on for the shares, and not for the counts.", "The d shell of Ba is wide enough to take in part of the neighbours' states, so its weight in the filled states can be too high.", "These states are calculated without spin–orbit coupling, which would split Ba 5p."], "caution": "The crystal's structure or ground state is in some doubt; see the notes after the results.", "structure": {"cell": {"a": 13.49, "c": 5.592}, "sites": [["Ba", "2a", 0, 0, 0], ["Ba", "8h", 0.1203, 0.3544, 0], ["Ba", "8h", 0.329, 0.6071, 0], ["Ge", "8h", 0.0993, 0.7558, 0], ["O", "2b", 0, 0, 0.5]], "relaxed_in": "r²SCAN", "starting_structure": "a calculated one, made by putting other elements into a structure from the Materials Project or the Crystallography Open Database and relaxing it with the learned potential PET-OMat"}, "values": {"filled_shells": {"Ba 5p": {"electrons_per_atom": 5.9, "centre_eV": -13.92, "lower_mark_eV": -14.4, "upper_mark_eV": -13.4}, "Ge 4s": {"electrons_per_atom": 1.7, "centre_eV": -6.98, "lower_mark_eV": -7.2, "upper_mark_eV": -6.9}, "Ge 4p": {"electrons_per_atom": 4.2, "centre_eV": -0.77, "lower_mark_eV": -1.4, "upper_mark_eV": -0.2}, "O 2p": {"electrons_per_atom": 5.3, "centre_eV": -3.43, "lower_mark_eV": -3.7, "upper_mark_eV": -3.0}}, "shares_within_0.3_eV_of_the_valence_band_top_percent": {"Ge 4p": 61, "Ba 5d": 31, "O 2p": 1, "the rest": 7}, "shares_within_0.3_eV_of_the_conduction_band_bottom_percent": {"Ba 5d": 73, "Ge 4p": 8, "Ge 4s": 2, "the rest": 16}, "shares_of_the_highest_filled_state_percent": {"Ge 4p": 71, "Ba 5d": 21, "the rest": 8}, "shares_of_the_lowest_empty_state_percent": {"Ba 5d": 37, "Ge 4s": 13, "Ge 4p": 6, "the rest": 45}}, "ground_state": {"method": "r²SCAN", "program": "our DFT code", "energy_above_hull_meV_per_atom": 31, "magnetic_order": "none"}, "notes_on_the_results": {"notes": ["The highest energy at which Ba 5p holds most of the states is −13.27 eV, and the next band begins 5.85 eV above that.", "The remaining notes are on the crystal's structure and ground state.", "In r²SCAN, a gap as narrow as this crystal's is often half the real one, or less."]}, "run_times": {"this_property": ["Our DFT code, r²SCAN single point with density of states, 2 runs (14 atoms, 6×6×6 k-mesh, 11×11×11 k-mesh for the density of states): 43 s to 2.0 min each on 16 vCPUs (AMD EPYC).", "Of these, the runs added for the analysis of the shells used 11 vCPU-minutes.", "Of these, the runs added for the analysis of the band edges used 32 vCPU-minutes."]}}